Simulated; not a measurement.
{"formula": "Sm4O4Se3", "space_group": "Amm2", "property": "elastic stiffness", "method": {"name": "r²SCAN, from the stresses under strains of about 1% with the atoms relaxed, at 0 K", "program": "our DFT code", "known_error": "In our tests of r²SCAN on semiconductors and insulators without moments, the bulk modulus was typically 6% from the measured one (167 crystals), and the shear modulus 4%, mostly too high (57)."}, "notes": ["The constants are the independent ones, in Voigt's notation, with x along a and y in the plane of a and b.", "The first three moduli are a polycrystal's, as Hill's means of Reuss's and Voigt's bounds, and they give the sound speeds and the Debye temperature. The hydrostatic bulk modulus is a single crystal's, in the limit of zero pressure. The minimum conductivity is Cahill's estimate of what vibrations alone would carry in the same solid fully disordered, at high temperature, and isn't the crystal's.", "An elastically stable crystal can still have unstable vibrations.", "With 4f held in the core, any softening from those electrons' order or their response to a strain is left out. In our tests on 19 such crystals of trivalent lanthanides, eight of them elements, the bulk modulus was typically 4% from the measured one.", "The remaining notes are on the crystal's structure and ground state.", "Sm is calculated as trivalent, with its 4f electrons held in the core, so their moment and levels are left out. Its PAW file is pslibrary's, regenerated with an added f projector that was set by agreement with VASP.", "Sm's empty 4f level may really lie below the conduction band, and narrow the gap.", "The gap in r²SCAN is typically 20 to 30% too narrow, by our tests."], "caution": "Some of these results are doubtful; see the notes after them.", "values": {"bulk_modulus_GPa": 92.4, "shear_modulus_GPa": 35.6, "young_modulus_GPa": 94.7, "poisson_ratio": 0.33, "elastically_stable": true, "elastic_constants_GPa": {"C11": 181, "C12": 51.4, "C13": 50.2, "C22": 195, "C23": 62.5, "C33": 137, "C44": 50.0, "C55": 8.1, "C66": 55.6}, "density_g_per_cm3": 7.09, "hydrostatic_bulk_modulus_GPa": 91.4, "bulk_modulus_bounds_GPa": [91.4, 93.4], "shear_modulus_bounds_GPa": [25.3, 45.9], "universal_anisotropy_index": 4.1, "bulk_over_shear_modulus": 2.6, "young_moduli_along_x_y_z_GPa": [158, 161, 110], "linear_compressibilities_along_x_y_z_per_TPa": [3.42, 2.68, 4.84], "longitudinal_sound_speed_km_per_s": 4.44, "transverse_sound_speed_km_per_s": 2.24, "mean_sound_speed_km_per_s": 2.51, "debye_temperature_K": 279, "minimum_lattice_thermal_conductivity_W_per_m_K": 0.69}, "measured": ["Measured on Sm4O4Se3 (phase not stated): density 7.22 g/cm³ (X-ray density).", "Measured on Sm4O4Se3 (phase not stated): density 7.08 g/cm³ (directly measured density)."], "structure": {"cell": {"a": 8.408, "b": 3.945, "c": 12.737}, "sites": [["Sm", "2a", 0, 0, 0], ["Sm", "2b", 0.5, 0, 0.0168], ["Sm", "4c", 0.2369, 0, 0.6807], ["O", "2a", 0, 0, 0.5871], ["O", "2b", 0.5, 0, 0.6145], ["O", "4c", 0.2442, 0, 0.0854], ["Se", "2a", 0, 0, 0.3108], ["Se", "4c", 0.3531, 0, 0.3539]], "relaxed_in": "r²SCAN", "starting_structure": "a measured one from the Crystallography Open Database"}, "ground_state": {"method": "r²SCAN", "program": "our DFT code", "energy_above_hull_meV_per_atom": 0, "magnetic_order_without_4f_moments": "none"}, "notes_on_the_results": {"notes": ["The crystal is so anisotropic that its polycrystal's shear modulus, and what follows from that, is only a rough guide."]}, "run_times": {"this_property": ["Our DFT code, r²SCAN relaxation in a fixed cell for the elastic constants, 6 runs (11 atoms, 96 k-points): from 25 s (5 steps) to 40 s (6 steps) on 16 vCPUs (AMD EPYC), summing to 2.9 min.", "Our DFT code, r²SCAN relaxation in a fixed cell for the elastic constants (11 atoms, 96 k-points, 3 steps): 36 s on 4 vCPUs (AMD EPYC).", "Together these used 48 vCPU-minutes."]}}